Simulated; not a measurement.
{"formula": "PaNF", "space_group": "R-3m", "property": "effective masses", "method": {"name": "r²SCAN without spin–orbit coupling or phonons, as the bare bands' conductivity masses, averaged over each edge's carriers at 300 K", "program": "The DFT code and BoltzTraP2 26.3.1"}, "notes": ["A carrier's mass is the harmonic mean over directions.", "The distance to the next band is the least at one k-point, among the states within 0.1 eV of the edge.", "The moments are held in their order, which a real crystal may have lost at 300 K. Another order, even of nearly the same energy, can halve or double a heavy mass.", "In reality an actinide's 5f bands are much changed by spin–orbit coupling and by correlation, which are left out, so the figures for any edge that is made of them are only a rough guide.", "Coordinates of k are in the reciprocal axes of the conventional cell.", "The remaining notes are on the crystal's structure and ground state.", "Few compounds of Pa have been made, so a missing competing phase is likelier than usual.", "A partly filled 5f shell has several states in r²SCAN, and a calculation can end in one that is up to 0.1 eV per atom above the lowest, with another gap and another ranking of the magnetic orders.", "r²SCAN puts the filled 5f levels of protactinium too high and the empty ones too low, so the real gap may be much wider than r²SCAN's, as it was by 1.5 to 2 eV in our tests of three dioxides.", "The ground state's two gaps alone don't show whether spin–orbit coupling has inverted the bands.", "With spin–orbit coupling a gap in r²SCAN is usually too narrow, unless the bands are inverted, so it needn't be nearer the real one than the gap without.", "r²SCAN can choose the wrong magnetic order, or give one to a crystal that really has none."], "caution": "Some of these results are doubtful; see the notes after them.", "structure": {"cell": {"a": 3.889, "c": 19.961}, "sites": [["Pa", "6c", 0, 0, 0.2361], ["N", "6c", 0, 0, 0.123], ["F", "6c", 0, 0, 0.3653]], "relaxed_in": "r²SCAN", "starting_structure": "a calculated one from the Open Quantum Materials Database"}, "values": {"electron_mass_mₑ": 8.7, "electron_masses_by_direction_mₑ": {"in the ab plane": 8.1, "along c": 10}, "electron_density_of_states_mass_mₑ": 20, "effective_density_of_conduction_states_at_300_K_per_cm3": 2.2e+21, "conduction_bottom_at": "near k = (0.16, 0.42, 1)", "distance_to_the_next_conduction_band_of_its_spin_eV": 0.05, "hole_mass_mₑ": 6.8, "hole_masses_by_direction_mₑ": {"in the ab plane": 7.2, "along c": 6.1}, "hole_density_of_states_mass_mₑ": 20, "effective_density_of_valence_states_at_300_K_per_cm3": 2.2e+21, "valence_top_at": "near k = (0.02, 0.27, 1.3)", "distance_to_the_next_valence_band_of_its_spin_eV": 2.5}, "ground_state": {"method": "r²SCAN", "program": "dft", "energy_above_hull_meV_per_atom": 4, "magnetic_order": "antiferromagnetic"}, "notes_on_the_results": {"notes": ["Spin–orbit coupling, which is left out, takes much of r²SCAN's gap, so the real masses may be far from these, and even several times lighter.", "HSE06 puts the conduction bottom near k = (0.33, 0.33, 0), so the electrons' masses may differ from these.", "HSE06 puts the valence top near k = (0.33, 0.33, 0), so the holes' masses may differ from these.", "The remaining notes are on the crystal's structure and ground state.", "The ground state's moments on protactinium are the spins alone, without the orbital moments that spin–orbit coupling brings. The real moments on protactinium, and their order, may be quite different, or they may vanish."], "on_the_method": {"known_error": "We have no test on magnets or on bands as narrow as its electrons' and holes', whose masses depend strongly on the functional, and whose real carriers often hop as small polarons."}}, "run_times": {"this_property": ["r²SCAN single point with band energies, 2 runs (6 atoms, 500 k-points, spin-polarised): 26 s (bands at 1 k-point) and 35 s (bands at 88 k-points) on 4 vCPUs (Intel Xeon).", "r²SCAN single point with band energies, 3 runs (6 atoms, 500 k-points, spin-polarised): from 16 s (bands at 297 k-points) to 23 s (bands at 320 k-points) on 16 vCPUs (Intel Xeon), summing to 59 s.", "BoltzTraP2, band interpolation and Boltzmann transport (6 atoms, 10 bands, 345 irreducible k-points): 8 s on 4 vCPUs (AMD EPYC).", "Together these used 20 vCPU-minutes."]}}